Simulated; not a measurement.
{"material": "ZrAg on SiGe(001)", "family": "metallic compounds on silicon and germanium", "design": {"semiconductor": "SiGe", "face": "(001)", "contact": "ZrAg"}, "name": "ZrAg on SiGe(001)", "semiconductor": "SiGe", "semiconductor_face": "(001)", "contact": "ZrAg", "contact_structure": "relaxed from COD 1509569", "contact_space_group": "P4/nmm", "spin": "none, so any magnetic order is left out", "terminating_element": null, "segregated_element": null, "method": "Periodic cells of alternating semiconductor and contact, each with two interfaces and its own orientation of the contact, which takes the strain. The learned potential PET-MAD chose each cell's endings and arrangement. Our DFT code then relaxed all but the semiconductor's middle in r²SCAN (PAW, 480 eV). A barrier joins r²SCAN's Fermi level to the bulk's HSE06 band edges through the electrostatic potential in that middle, with spin–orbit coupling in the valence edge. It and the interface energy are means of the cell's two interfaces. The interface energy is against the bulk semiconductor and the strained contact, whose strain energy is the learned potential's, at the chemical potentials given, which are in the middle of any range that is left free, and against the pure element for any added atoms. That with no reservoir has each cell at the potentials that favour it least, of those that the two crystals allow. A relaxation has settled once its forces are under 0.12 eV/Å and the next step promises under 0.03 eV, or once they are under 0.35 eV/Å and two steps have gained under 0.03 eV.", "check_against_measurements": {"summary": "This method failed its comparison with measurements on such contacts. Against published barriers of 12 compound contacts on Si and Ge, half of them sputtered nitrides and most with one reading, it was 0.30 eV off (root mean square). The difference between two contacts was 0.36 eV off, which is worse than the 0.26 eV of predicting none, and had the right sign in only 7 of 18 pairs that differ by 0.2 eV or more. Three of the nitrides, including the worst miss, had an amorphous layer at the interface, which the calculation lacks, but it fails without them too. SiGe and interface energies are unchecked. So these values are this method's, and aren't known to be a real contact's.", "properties": {}}, "notes": ["every interface is clean and at 0 K; the search lets the outer 3 to 4 Å of each crystal mix, which for a reactive metal can take up most or all of the contact, as that may be only 11 Å thick", "the search is short and can miss the lowest arrangement, and the barriers have no image lowering or band bending", "the k-mesh is shifted to leave out the zone's centre, so states at a band's very edge aren't sampled; a negative barrier means that the Fermi level lies in the band, and its size is rough", "VASP supplied the band edges' small steps from the k-mesh to the true extrema, and the spin–orbit shift", "SiGe is an ordered crystal, which stands for the alloy with equal parts"], "caution": "Some of these results are doubtful; see the notes after them.", "electron_barrier_eV": 0.49, "hole_barrier_eV": 0.54, "hse06_band_gap_eV": 1.03, "interface_energy_J_per_m2": -1.19, "interface_energy_with_no_reservoir_J_per_m2": -0.96, "values_are": "means over the cells", "cells_without_a_result": 0, "barrier_standard_error_eV": 0.14, "barrier_standard_error_is": "from the 0.14 eV by which such a contact's cells usually scatter", "chemical_potentials_against_the_elements_eV": {"Si": 0.01, "Ge": 0.01, "Zr": -0.13, "Ag": -0.13}, "cells": [{"contact_face": "(001)", "contact_strains_percent": [0.8, 0.8], "area_angstrom2": 61.5, "formula": "Ag20Ge36Si36Zr32", "electron_barrier_eV": 0.49, "hole_barrier_eV": 0.54, "interface_energy_J_per_m2": -1.19, "rough_electron_barriers_at_the_semiconductors_upper_and_lower_faces_from_the_field_in_its_middle_eV": [0.61, 0.38], "depth_of_the_deepest_atom_whose_bonding_differs_from_the_bulks_angstrom": 5.5, "k_mesh": [4, 4, 1], "largest_force_eV_per_angstrom": 0.044, "relaxation_settled": true, "thickest_mixed_layer_angstrom": 3.9, "contact_atoms": 52, "contact_atoms_over_3.6_angstrom_from_the_semiconductors": 23, "structure_from_the_learned_potential": {"lattice_angstrom": [[7.841, 0.0, 0.0], [0.0, 7.841, 0.0], [4.079, 1.435, 41.012]], "species": ["Zr", "Zr", "Zr", "Zr", "Zr", "Ge", "Ge", "Ge", "Zr", "Zr", "Zr", "Zr", "Si", "Zr", "Si", "Si", "Zr", "Ge", "Zr", "Ge", "Ge", "Si", "Ge", "Si", "Si", "Si", "Si", "Ge", "Ge", "Ge", "Ge", "Si", "Si", "Si", "Si", "Ge", "Ge", "Ge", "Ge", "Si", "Si", "Si", "Si", "Ge", "Ge", "Ge", "Ge", "Si", "Si", "Si", "Si", "Ge", "Ge", "Ge", "Ge", "Si", "Si", "Si", "Si", "Ge", "Ge", "Ge", "Ge", "Si", "Si", "Si", "Si", "Ge", "Ge", "Ge", "Ge", "Ge", "Ge", "Si", "Si", "Si", "Si", "Zr", "Ge", "Zr", "Zr", "Zr", "Zr", "Si", "Si", "Zr", "Ge", "Si", "Ge", "Si", "Zr", "Zr", "Zr", "Zr", "Ag", "Ag", "Ag", "Ag", "Ag", "Ag", "Ag", "Ag", "Ag", "Ag", "Zr", "Zr", "Zr", "Zr", "Zr", "Zr", "Zr", "Zr", "Zr", "Zr", "Ag", "Ag", "Ag", "Ag", "Ag", "Ag", "Ag", "Ag", "Ag", "Ag"], "cartesian_positions_angstrom": [[4.838, 7.203, -14.029], [0.224, 8.656, -13.82], [6.541, 3.96, -13.629], [3.17, 2.475, -13.464], [1.71, 5.491, -13.118], [6.957, 6.512, -12.498], [0.473, 2.656, -11.864], [3.199, 7.879, -12.04], [5.698, 1.496, -11.736], [4.528, 5.176, -11.67], [0.871, 7.725, -10.677], [7.335, 4.741, -10.344], [2.172, 5.253, -10.502], [2.592, 2.584, -10.201], [6.033, 7.219, -9.925], [5.148, 3.197, -9.728], [4.086, 5.632, -8.544], [5.751, 0.104, -7.6], [7.446, 1.844, -8.774], [2.029, 3.655, -7.681], [6.095, 4.048, -7.615], [1.907, 0.325, -7.875], [1.131, 5.938, -8.385], [4.017, 3.915, -6.247], [3.763, 0.042, -6.32], [0.139, 3.89, -6.198], [0.013, 0.016, -6.331], [3.921, 5.881, -4.852], [3.921, 1.96, -4.852], [0.0, 5.881, -4.852], [0.0, 1.96, -4.852], [5.881, 1.96, -3.465], [5.881, 5.881, -3.465], [1.96, 1.96, -3.465], [1.96, 5.881, -3.465], [5.881, 3.921, -2.079], [5.881, 0.0, -2.079], [1.96, 3.921, -2.079], [1.96, 0.0, -2.079], [0.0, 0.0, -0.693], [0.0, 3.921, -0.693], [3.921, 0.0, -0.693], [3.921, 3.921, -0.693], [0.0, 1.96, 0.693], [0.0, 5.881, 0.693], [3.921, 1.96, 0.693], [3.921, 5.881, 0.693], [1.96, 5.881, 2.079], [1.96, 1.96, 2.079], [5.881, 5.881, 2.079], [5.881, 1.96, 2.079], [1.96, 0.0, 3.465], [1.96, 3.921, 3.465], [5.881, 0.0, 3.465], [5.881, 3.921, 3.465], [3.921, 3.921, 4.852], [3.921, 0.0, 4.852], [7.841, 3.921, 4.852], [7.841, 0.0, 4.852], [3.936, 5.902, 6.303], [3.928, 1.947, 6.203], [7.82, 5.876, 6.25], [7.843, 1.96, 6.224], [1.98, 1.91, 7.574], [5.868, 1.989, 7.592], [1.914, 5.89, 7.654], [5.922, 5.911, 7.747], [1.984, 3.862, 8.914], [5.778, 3.88, 9.073], [6.024, 0.114, 9.086], [1.882, 7.85, 9.062], [7.825, 3.28, 10.3], [3.949, 0.046, 10.368], [3.804, 3.83, 10.484], [0.064, 0.69, 10.614], [1.333, 4.856, 11.596], [3.38, 1.83, 11.818], [1.814, 7.257, 12.554], [4.444, 6.75, 12.56], [6.629, 5.186, 12.924], [0.801, 2.495, 12.918], [3.56, 4.166, 13.09], [6.718, 0.268, 13.176], [5.848, 2.76, 13.74], [1.203, 4.962, 13.975], [3.841, 1.138, 14.511], [1.153, 0.789, 14.971], [7.441, 3.804, 15.173], [3.054, 6.115, 15.189], [5.515, 6.872, 15.193], [5.029, 4.296, 16.019], [0.145, 6.303, 16.026], [2.037, 3.356, 16.042], [6.646, 1.418, 16.157], [2.688, 5.644, 17.761], [7.435, 3.873, 17.817], [4.153, 1.978, 17.593], [1.337, 0.77, 17.694], [5.625, 6.92, 17.772], [1.98, 3.126, 19.118], [6.588, 1.455, 19.126], [3.475, 7.79, 19.329], [0.301, 6.301, 19.108], [4.962, 4.515, 19.09], [2.664, 5.42, 20.762], [7.37, 3.851, 20.746], [4.256, 2.29, 20.787], [1.112, 0.749, 20.749], [5.822, 6.944, 20.768], [1.866, 3.099, 22.674], [6.594, 1.501, 22.672], [3.5, 7.769, 22.68], [0.327, 6.176, 22.678], [5.015, 4.635, 22.689], [2.647, 5.468, 24.304], [7.333, 3.83, 24.354], [4.181, 2.328, 24.273], [1.149, 0.693, 24.176], [5.907, 6.967, 24.277], [1.84, 3.2, 25.754], [6.531, 1.446, 25.669], [3.632, 7.698, 25.692], [0.25, 6.133, 25.889], [5.068, 4.76, 25.778]]}, "structure_relaxed_in_r2scan": {"lattice_angstrom": [[7.841, 0.0, 0.0], [0.0, 7.841, 0.0], [3.984, 1.393, 41.09]], "species": ["Zr", "Zr", "Zr", "Zr", "Zr", "Ge", "Ge", "Ge", "Zr", "Zr", "Zr", "Zr", "Si", "Zr", "Si", "Si", "Zr", "Ge", "Zr", "Ge", "Ge", "Si", "Ge", "Si", "Si", "Si", "Si", "Ge", "Ge", "Ge", "Ge", "Si", "Si", "Si", "Si", "Ge", "Ge", "Ge", "Ge", "Si", "Si", "Si", "Si", "Ge", "Ge", "Ge", "Ge", "Si", "Si", "Si", "Si", "Ge", "Ge", "Ge", "Ge", "Si", "Si", "Si", "Si", "Ge", "Ge", "Ge", "Ge", "Si", "Si", "Si", "Si", "Ge", "Ge", "Ge", "Ge", "Ge", "Ge", "Si", "Si", "Si", "Si", "Zr", "Ge", "Zr", "Zr", "Zr", "Zr", "Si", "Si", "Zr", "Ge", "Si", "Ge", "Si", "Zr", "Zr", "Zr", "Zr", "Ag", "Ag", "Ag", "Ag", "Ag", "Ag", "Ag", "Ag", "Ag", "Ag", "Zr", "Zr", "Zr", "Zr", "Zr", "Zr", "Zr", "Zr", "Zr", "Zr", "Ag", "Ag", "Ag", "Ag", "Ag", "Ag", "Ag", "Ag", "Ag", "Ag"], "cartesian_positions_angstrom": [[4.973, 7.267, -14.105], [0.426, 8.616, -13.782], [6.553, 4.011, -13.664], [3.308, 2.612, -13.582], [1.717, 5.471, -13.198], [7.003, 6.536, -12.478], [0.43, 2.681, -11.862], [3.094, 7.96, -12.309], [5.72, 1.451, -11.764], [4.564, 5.314, -11.707], [0.908, 7.657, -10.632], [7.338, 4.738, -10.354], [2.205, 5.209, -10.587], [2.57, 2.571, -10.246], [6.058, 7.218, -9.92], [5.121, 3.197, -9.841], [4.1, 5.496, -8.615], [5.751, 0.048, -7.614], [7.431, 1.801, -8.848], [1.995, 3.605, -7.689], [6.093, 3.933, -7.67], [1.862, 0.268, -7.829], [1.214, 5.873, -8.462], [4.004, 3.917, -6.242], [3.757, 0.041, -6.316], [0.117, 3.884, -6.198], [-0.01, 0.017, -6.296], [3.921, 5.881, -4.852], [3.921, 1.96, -4.852], [0.0, 5.881, -4.852], [0.0, 1.96, -4.852], [5.881, 1.96, -3.465], [5.881, 5.881, -3.465], [1.96, 1.96, -3.465], [1.96, 5.881, -3.465], [5.881, 3.921, -2.079], [5.881, 0.0, -2.079], [1.96, 3.921, -2.079], [1.96, 0.0, -2.079], [0.0, 0.0, -0.693], [0.0, 3.921, -0.693], [3.921, 0.0, -0.693], [3.921, 3.921, -0.693], [0.0, 1.96, 0.693], [0.0, 5.881, 0.693], [3.921, 1.96, 0.693], [3.921, 5.881, 0.693], [1.96, 5.881, 2.079], [1.96, 1.96, 2.079], [5.881, 5.881, 2.079], [5.881, 1.96, 2.079], [1.96, 0.0, 3.465], [1.96, 3.921, 3.465], [5.881, 0.0, 3.465], [5.881, 3.921, 3.465], [3.921, 3.921, 4.852], [3.921, 0.0, 4.852], [7.841, 3.921, 4.852], [7.841, 0.0, 4.852], [3.934, 5.906, 6.31], [3.927, 1.942, 6.202], [7.818, 5.874, 6.251], [7.843, 1.96, 6.212], [1.971, 1.888, 7.564], [5.879, 1.993, 7.569], [1.912, 5.869, 7.657], [5.924, 5.923, 7.746], [2.034, 3.831, 8.917], [5.795, 3.88, 9.051], [6.026, 0.143, 9.077], [1.832, 7.832, 9.07], [7.851, 3.278, 10.286], [3.925, 0.122, 10.32], [3.854, 3.793, 10.493], [0.026, 0.746, 10.646], [1.302, 4.866, 11.63], [3.315, 1.832, 11.876], [1.824, 7.301, 12.543], [4.446, 6.77, 12.46], [6.599, 5.243, 12.986], [0.787, 2.539, 12.947], [3.551, 4.194, 13.101], [6.781, 0.261, 13.253], [5.872, 2.774, 13.717], [1.207, 4.998, 13.998], [3.865, 1.143, 14.513], [1.193, 0.798, 14.989], [7.453, 3.806, 15.194], [3.03, 6.146, 15.221], [5.489, 6.873, 15.214], [5.029, 4.308, 16.024], [0.141, 6.32, 16.059], [2.076, 3.362, 16.04], [6.608, 1.416, 16.167], [2.686, 5.634, 17.791], [7.454, 3.872, 17.835], [4.164, 1.996, 17.632], [1.315, 0.791, 17.715], [5.628, 6.939, 17.806], [1.966, 3.115, 19.174], [6.594, 1.468, 19.175], [3.453, 7.797, 19.352], [0.309, 6.29, 19.164], [4.983, 4.537, 19.134], [2.663, 5.427, 20.792], [7.38, 3.861, 20.792], [4.262, 2.29, 20.809], [1.104, 0.759, 20.791], [5.806, 6.952, 20.8], [1.887, 3.108, 22.686], [6.598, 1.504, 22.676], [3.477, 7.773, 22.673], [0.324, 6.198, 22.676], [5.017, 4.625, 22.697], [2.638, 5.461, 24.297], [7.377, 3.85, 24.348], [4.201, 2.299, 24.287], [1.143, 0.714, 24.162], [5.864, 6.962, 24.298], [1.922, 3.19, 25.8], [6.568, 1.458, 25.668], [3.576, 7.705, 25.706], [0.255, 6.204, 25.862], [5.014, 4.69, 25.794]]}}], "notes_on_the_results": {"notes": ["in its cell the two crystals have mixed, so the interface isn't abrupt: the barrier there is that of the mixed layer found, and not of the contact's own crystal and face, and the interface energy includes the heat of that reaction, as far as this thin cell and short search let it go", "the search could add or remove atoms at the chemical potentials given, as if from a reservoir, and the interface energy includes what that gained; had the two crystals been their only source, with pure elements left over, the same cells would give −0.96 J/m², or less if those elements reacted in turn"]}, "run_times": ["structure search with the learned potential PET-MAD (124 atoms): 408 s on 16 vCPUs (Intel Xeon).", "r²SCAN relaxation in our DFT code (124 atoms): 167 s on 16 vCPUs (Intel Xeon).", "r²SCAN single point in our DFT code (124 atoms): 1,136 s on 16 vCPUs (AMD EPYC)."]}